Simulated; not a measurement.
{"material": "amorphous Cu₇₅Ni₁₃Zr₁₂", "family": "amorphous metals", "design": {"base": "Cu", "second": "Zr", "second_percent": 12, "third": "Ni", "third_percent": 13, "fourth": null, "fourth_percent": 0}, "nominal_atomic_percent": {"Cu": 75.0, "Ni": 13.0, "Zr": 12.0}, "method": "One cell of this glass, which learned potentials quenched from the melt and DFT then relaxed. One cell's values scatter about the glass's. So fast a quench leaves more disorder than a real glass has, and the composition may really crystallise or unmix. VASP then calculated the cells in r²SCAN at one k-point, without spin. A cell counts as relaxed if no force is over 0.15 eV/Å. A learned potential proposes how the ions follow a strain, and directions in which it slides are pinned. That can leave one cell's modulus a fifth too high. The moduli are Voigt's averages, an upper bound. Neighbours are counted within the mean of their solid-angle shells, and their means are over the atoms. The mean bond length averages each kind of bond's median. The formation energy is from the elements' crystals and molecules, whose runs had their own cutoff and k-meshes, with no correction.", "check_against_measurements": {"summary": "Against measurements on amorphous metals, this method's mean error, and its root-mean-square error in a change, were: density 3% high and 9% (31 cases); Young's modulus 9% low and 17% (58 cases, and 2 with no value). Over amorphous materials of all sorts, they were 1% high and 2% for 50 bond lengths, and 1% high and 13% for 53 coordination numbers. No formation energy or thermal conductivity was compared. Magnetisations were compared almost only for alloys rich in Fe, Co and Ni. The spins start parallel, so a dilute alloy can keep a moment here and really be no ferromagnet, as Co₄₅Y₅₅ did, with 0.12 T.", "properties": {"density": {"bar": "missed, with an error in a change of 9%, against a bar of 5.5% and 80% for predicting no change", "least_change_taken_as_resolved": "10%"}, "Young's modulus": {"bar": "missed, with an error in a change of 17% (20% among films), against a bar of 11% and 81% for predicting no change", "least_change_taken_as_resolved": "22%"}}}, "caution": "Some of these results are doubtful; see the notes after them.", "atoms_in_the_cell": {"Cu": 76, "Ni": 13, "Zr": 12}, "density_g_per_cm3": 8.59, "mean_coordination": 12.178, "mean_bond_length_angstrom": 2.617, "formation_energy_ev_per_atom": -0.027, "failures": ["It gave no elastic constants. The learned potential, which proposes the ions' moves, kept sliding into other minima."], "structure_from_the_learned_potential": {"cubic_cell_side_angstrom": 10.879, "positions_angstrom": {"Cu": [[9.785, 0.388, 8.564], [5.511, 9.677, 9.303], [0.726, 10.257, 3.61], [7.858, 2.464, 10.587], [10.145, 5.129, 5.749], [10.634, 1.534, 2.946], [8.901, 7.013, 9.729], [8.278, 1.757, 1.988], [3.243, 9.021, 8.285], [1.396, 6.431, 5.911], [3.478, 4.258, 2.613], [10.147, 8.344, 3.288], [9.303, 0.318, 0.122], [1.847, 1.502, 4.219], [9.567, 3.241, 4.387], [8.741, 5.591, 3.474], [3.766, 1.949, 2.927], [4.095, 7.725, 10.116], [6.505, 7.378, 9.681], [5.307, 1.091, 10.022], [9.27, 2.938, 6.824], [7.976, 9.324, 9.502], [2.546, 6.046, 3.731], [6.858, 2.398, 5.668], [3.349, 1.794, 0.22], [8.161, 0.704, 6.756], [9.211, 10.452, 2.598], [6.849, 9.653, 7.346], [9.835, 6.688, 1.422], [5.216, 3.599, 4.236], [3.47, 6.497, 1.368], [4.506, 10.193, 6.661], [2.156, 9.997, 5.877], [3.501, 4.144, 0.247], [10.238, 2.657, 0.796], [0.168, 6.224, 3.737], [7.447, 4.834, 10.056], [10.151, 7.039, 7.486], [8.634, 8.818, 0.883], [1.807, 8.679, 10.408], [9.781, 2.731, 9.221], [2.242, 0.173, 1.894], [8.391, 1.13, 4.3], [9.261, 9.295, 7.254], [0.344, 6.822, 10.178], [7.545, 6.516, 0.891], [5.824, 5.433, 8.267], [1.669, 2.523, 1.776], [10.358, 9.104, 9.706], [3.41, 5.83, 7.451], [9.874, 4.816, 10.433], [4.843, 0.258, 1.568], [5.5, 1.359, 7.57], [1.217, 7.584, 1.794], [7.431, 0.715, 9.036], [7.236, 3.112, 8.108], [0.133, 8.645, 5.695], [0.98, 10.037, 8.004], [7.011, 0.061, 0.598], [6.395, 10.847, 5.291], [7.678, 7.278, 7.51], [2.558, 5.861, 9.802], [8.804, 5.066, 8.095], [3.2, 0.498, 8.594], [1.525, 7.476, 8.117], [3.584, 10.218, 10.655], [0.852, 1.902, 8.096], [8.452, 4.266, 1.461], [0.15, 9.631, 1.209], [8.986, 7.269, 5.305], [3.456, 7.915, 5.916], [0.89, 3.867, 3.667], [1.898, 8.28, 4.027], [5.326, 5.66, 0.046], [4.488, 1.585, 5.347], [5.201, 7.702, 7.614]], "Ni": [[2.504, 1.45, 6.533], [3.21, 8.892, 1.749], [5.505, 3.427, 9.729], [6.094, 1.44, 3.387], [4.275, 7.636, 3.526], [7.798, 7.814, 3.012], [4.829, 5.898, 5.372], [0.651, 3.034, 5.947], [8.586, 9.634, 4.869], [1.281, 3.314, 10.213], [6.827, 10.122, 3.013], [5.091, 3.731, 6.735], [7.421, 3.516, 3.48]], "Zr": [[4.009, 10.207, 3.897], [0.63, 4.708, 8.079], [3.363, 3.172, 8.558], [2.898, 3.937, 5.419], [5.921, 5.767, 2.915], [1.102, 5.031, 1.27], [7.286, 5.01, 5.801], [10.676, 0.599, 5.854], [0.978, 0.697, 10.397], [5.761, 8.547, 1.324], [5.807, 2.957, 1.356], [6.309, 8.165, 5.07]]}}, "structure_relaxed_by_dft": {"cubic_cell_side_angstrom": 10.893, "positions_angstrom": {"Cu": [[9.811, 0.35, 8.571], [5.538, 9.687, 9.39], [0.71, 10.232, 3.606], [7.89, 2.532, 10.638], [10.166, 5.164, 5.757], [10.652, 1.506, 2.92], [8.904, 7.013, 9.781], [8.314, 1.793, 2.026], [3.24, 9.046, 8.321], [1.419, 6.422, 5.904], [3.509, 4.251, 2.575], [10.116, 8.32, 3.272], [9.312, 0.281, 0.125], [1.845, 1.466, 4.215], [9.609, 3.302, 4.305], [8.706, 5.671, 3.496], [3.783, 1.953, 2.97], [4.106, 7.72, 10.129], [6.509, 7.383, 9.715], [5.335, 1.103, 10.068], [9.279, 2.982, 6.755], [8.009, 9.33, 9.5], [2.538, 6.023, 3.696], [6.896, 2.443, 5.664], [3.34, 1.76, 0.205], [8.175, 0.748, 6.798], [9.169, 10.454, 2.579], [6.834, 9.723, 7.393], [9.833, 6.643, 1.413], [5.217, 3.613, 4.242], [3.46, 6.5, 1.368], [4.493, 10.226, 6.662], [2.146, 9.995, 5.85], [3.48, 4.108, 0.207], [10.255, 2.63, 0.757], [0.153, 6.196, 3.731], [7.439, 4.882, 10.05], [10.156, 7.076, 7.537], [8.632, 8.79, 0.868], [1.817, 8.626, 10.437], [9.769, 2.691, 9.169], [2.234, 0.155, 1.899], [8.445, 1.164, 4.333], [9.25, 9.314, 7.224], [0.334, 6.79, 10.191], [7.512, 6.516, 0.924], [5.851, 5.468, 8.232], [1.679, 2.482, 1.755], [10.405, 9.058, 9.635], [3.398, 5.806, 7.468], [9.873, 4.777, 10.42], [4.829, 0.284, 1.562], [5.568, 1.337, 7.601], [1.193, 7.558, 1.789], [7.478, 0.744, 9.113], [7.291, 3.124, 8.116], [0.12, 8.65, 5.673], [1.019, 10.074, 7.995], [7.031, 0.084, 0.66], [6.428, 10.889, 5.309], [7.66, 7.318, 7.537], [2.556, 5.853, 9.813], [8.831, 5.088, 8.095], [3.232, 0.502, 8.634], [1.529, 7.485, 8.121], [3.556, 10.203, 10.687], [0.874, 1.91, 8.079], [8.495, 4.306, 1.486], [0.122, 9.598, 1.187], [8.968, 7.312, 5.343], [3.447, 7.929, 5.946], [0.947, 3.844, 3.652], [1.905, 8.26, 4.023], [5.304, 5.647, 0.044], [4.536, 1.598, 5.374], [5.186, 7.746, 7.651]], "Ni": [[2.533, 1.423, 6.537], [3.165, 8.882, 1.783], [5.54, 3.447, 9.696], [6.139, 1.466, 3.38], [4.257, 7.638, 3.571], [7.741, 7.875, 3.008], [4.852, 5.935, 5.43], [0.655, 3.039, 5.917], [8.613, 9.677, 4.857], [1.261, 3.299, 10.189], [6.774, 10.144, 3.046], [5.13, 3.717, 6.753], [7.426, 3.569, 3.483]], "Zr": [[4.006, 10.214, 3.902], [0.66, 4.692, 8.076], [3.39, 3.148, 8.563], [2.895, 3.963, 5.421], [5.888, 5.781, 2.939], [1.096, 4.988, 1.269], [7.305, 5.054, 5.814], [10.707, 0.594, 5.868], [0.977, 0.667, 10.398], [5.718, 8.578, 1.342], [5.788, 3.009, 1.356], [6.303, 8.202, 5.098]]}}, "notes_on_the_results": {"known_limit": "This method's moduli of metallic glasses are probably too high for r²SCAN, because DFT's stresses are taken along the ions' moves that a learned potential proposes. "}, "run_times": ["melt and quench on the learned potential PET-MAD-S 1.6 (with VASP's single points, to correct its pressure), 6 runs (99 to 101 atoms): 6,087 to 7,107 s each on 4 vCPUs (AMD EPYC).", "r²SCAN relaxation in VASP, 6 runs (99 to 101 atoms): 634 to 1,743 s each on 16 vCPUs (AMD EPYC, Intel Xeon).", "r²SCAN elastic constants in VASP, 4 runs (99 to 101 atoms): 1,472 to 2,299 s each on 16 vCPUs (AMD EPYC, Intel Xeon).", "r²SCAN elastic constants in VASP, with no result, 2 runs: 562 to 1,281 s each on 16 vCPUs (AMD EPYC, Intel Xeon)."]}